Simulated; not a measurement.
{"formula": "Ca4BiPO", "space_group": "I4mm", "property": "effective masses", "method": {"name": "r²SCAN without spin–orbit coupling or phonons, as the bare bands' conductivity masses, averaged over each edge's carriers at 300 K", "program": "The DFT code and BoltzTraP2 26.3.1", "known_error": "Without spin–orbit coupling, masses in compounds of Tl, Pb, Bi, Po or At can be far off, and in our tests on two lead chalcogenides were about four times the measured ones or more."}, "notes": ["A carrier's mass is the harmonic mean over directions.", "The distance to the next band is the least at one k-point, among the states within 0.1 eV of the edge.", "Spin–orbit coupling on its heavy atoms can change the masses markedly.", "Coordinates of k are in the reciprocal axes of the conventional cell.", "The remaining notes are on the crystal's structure and ground state.", "Without spin–orbit coupling, the gap in r²SCAN of a compound of Pb, Bi or Po can be far wider than the real one, as it is in PbTe and Bi₂Te₃.", "With spin–orbit coupling a gap in r²SCAN is usually too narrow, so it needn't be nearer the real one than the gap without."], "values": {"electron_mass_mₑ": 0.32, "electron_masses_by_direction_mₑ": {"in the ab plane": 0.23, "along c": 1.2}, "electron_density_of_states_mass_mₑ": 0.38, "effective_density_of_conduction_states_at_300_K_per_cm3": 5.9e+18, "conduction_bottom_at": "zone-boundary point k = (0, 0, 1)", "distance_to_the_next_conduction_band_eV": 0.37, "hole_mass_mₑ": 0.44, "hole_masses_by_direction_mₑ": {"in the ab plane": 0.31, "along c": 2.3}, "hole_density_of_states_mass_mₑ": 1.2, "effective_density_of_valence_states_at_300_K_per_cm3": 3.3e+19, "valence_top_at": "Γ", "distance_to_the_next_valence_band_eV": 0.0}, "structure": {"cell": {"a": 4.585, "c": 16.238}, "sites": [["Ca", "2a", 0, 0, 0], ["Ca", "2a", 0, 0, 0.3528], ["Ca", "4b", 0, 0.5, 0.1549], ["Bi", "2a", 0, 0, 0.8031], ["P", "2a", 0, 0, 0.5308], ["O", "2a", 0, 0, 0.1409]], "relaxed_in": "r²SCAN", "starting_structure": "a calculated one from the Open Quantum Materials Database"}, "ground_state": {"method": "r²SCAN", "program": "dft", "energy_above_hull_meV_per_atom": 7, "magnetic_order": "none"}, "notes_on_the_results": {"notes": ["Two bands meet at the valence top."]}, "run_times": {"this_property": ["r²SCAN single point with band energies, 3 runs (7 atoms, 75 k-points): from 7 s (bands at 1 k-point) to 22 s (bands at 106 k-points) on 4 vCPUs (AMD EPYC), summing to 42 s.", "r²SCAN single point with band energies, 4 runs (7 atoms, 75 k-points): from 9 s to 13 s (both of those: bands at 320 k-points) on 16 vCPUs (AMD EPYC), summing to 45 s.", "BoltzTraP2, band interpolation and Boltzmann transport (7 atoms, 5 bands, 625 irreducible k-points): 27 s on 4 vCPUs (AMD EPYC).", "Together these used 17 vCPU-minutes."]}}